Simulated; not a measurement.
{"formula": "AgPtF4", "space_group": "I4/mcm", "property": "relaxed structure and formation energy", "method": {"name": "r²SCAN", "program": "our DFT code", "known_error": "On oxides and halides in our tests, it missed measured formation enthalpies by 0.07 eV per atom and volumes by 1% on average. Its competing phases and elements may have used any of our builds. Put on one zero, their energies agreed within 0.13 meV per atom in nine of ten, but about one magnetic run in fifty ended in another state."}, "notes": ["A learned potential took the relaxation's first steps, and DFT finished it. No distortion of lower symmetry was looked for, except any that an order of spins or orbitals brings, so the crystal may be unstable against one.", "The values with spin–orbit coupling rest on a further run, with no atom moved and the spins started along c. All the others leave it out. In our tests on six compounds, our DFT code and VASP differed by 0.01 eV per atom on average in the coupling's effect on the formation energy.", "The hull is built from a list of measured and predicted phases of these elements, in the same method. Most of those were relaxed by a learned potential and then loosely by DFT, which in a few left the potential's cell as it was.", "In our tests the cohesive energies of 22 transition metals missed by 0.4 eV per atom on average, and a compound carries its elements' errors in proportion.", "The formation energy is relative to fcc Ag, fcc Pt and F₂ molecules.", "Our list of phases has no other structure of this formula, so none was compared.", "Its gap is called direct or indirect in the zone of the magnetic cell, which is twice as large as the crystal's primitive cell and folds its bands.", "Its two gaps alone don't show whether spin–orbit coupling has inverted the bands.", "The magnetic orders were compared without spin–orbit coupling, which is strong on Pt, and can change which is lowest.", "r²SCAN can choose the wrong magnetic order, or give one to a crystal that really has none."], "caution": "Some of these results are doubtful; see the notes after them.", "structure": {"cell": {"a": 5.513, "c": 11.116}, "sites": [["Ag", "4a", 0, 0, 0.25], ["Pt", "4d", 0, 0.5, 0], ["F", "16l", 0.1873, 0.6873, 0.1174]], "relaxed_in": "r²SCAN", "before_relaxation": {"source": "a calculated one from the Open Quantum Materials Database", "space_group": "I4/mcm", "cell": {"a": 5.561, "c": 10.509}, "sites": [["Ag", "4a", 0, 0, 0.25], ["Pt", "4d", 0, 0.5, 0], ["F", "16l", 0.1828, 0.6828, 0.127]]}}, "values": {"formation_energy_eV_per_atom": -1.303, "energy_above_hull_meV_per_atom": 89, "cohesive_energy_eV_per_atom": 3.31, "band_gap_eV": 0.14, "gap_is_direct": false, "least_direct_gap_eV": 0.27, "density_g_per_cm3": 7.45, "volume_Å3_per_atom": 14.08, "magnetic_order": "antiferromagnetic", "kind_of_order_is_decided_in_this_method": true, "net_moment_μB_per_formula_unit": 0.0, "formation_energy_with_spin_orbit_eV_per_atom": -1.323, "band_gap_with_spin_orbit_eV": 0.2, "dimensions_of_bonding": 3, "is_polar": false, "nearest_neighbours_Å": {"Pt–F": 1.96, "Ag–F": 2.49}, "neighbours": {"Ag": "8 F at 2.49 Å", "Pt": "8 F (4 at 1.96 and 4 at 2.77 Å) [PtF₄ square, angles 84 to 96°]", "F": "2 Pt at 1.96 and 2.77 Å and 2 Ag at 2.49 Å"}, "shortest_distances_of_other_pairs_Å": {"Ag–Ag": 3.9, "Pt–Pt": 3.9, "Ag–Pt": 3.91}, "lowest_mixture_of_other_formulas": [{"formula": "AgPtF5", "space_group": "C2/c", "share_of_atoms": 0.583, "formation_energy_eV_per_atom": -1.455, "structure_is_by_analogy": true}, {"formula": "Ag2PtF6", "space_group": "P4_2/mnm", "share_of_atoms": 0.375, "formation_energy_eV_per_atom": -1.451, "structure_is_from": "OQMD"}, {"formula": "Pt", "share_of_atoms": 0.042}], "energy_above_that_mixture_meV_per_atom": 89}, "notes_on_the_results": {"notes": ["Through its 8 F, Ag shares edges with 4 Ag and 8 Pt. Through its 8 F, Pt shares edges with 8 Ag and 4 Pt.", "Without a U, the gap in r²SCAN of a compound with moments on an open d shell can be several times too narrow."]}, "run_times": {"relaxation_and_ground_state": ["The learned potential PET-MAD, first guess at the structure, which DFT may not use (12 atoms): 18 s on 4 vCPUs (AMD EPYC).", "Our DFT code, r²SCAN single point, 8 runs: from 7 s (12 atoms, 144 k-points, light settings) to 28 s (24 atoms, 72 k-points, spin-polarised, light settings) on 4 vCPUs (AMD EPYC), summing to 2.0 min.", "Our DFT code, r²SCAN single point, 5 runs (24 atoms, 72 k-points, spin-polarised, light settings): 9 to 11 s each on 16 vCPUs (AMD EPYC), summing to 50 s.", "Our DFT code, r²SCAN relaxation, 4 runs (spin-polarised): from 9 s (12 atoms, 600 k-points, 2 steps) to 38 s (24 atoms, 300 k-points, 2 steps) on 16 vCPUs (AMD EPYC), summing to 80 s.", "Our DFT code, r²SCAN single point with band energies, 4 runs (24 atoms, spin-polarised): from 14 s (75 k-points, bands at 13 k-points) to 40 s (300 k-points, bands at 28 k-points) on 16 vCPUs (AMD EPYC), summing to 1.9 min.", "Our DFT code, r²SCAN+SOC single point with band energies, 2 runs (24 atoms, 75 k-points): 37 s (with a search for the band edges over many further k-points) and 44 s (bands at 13 k-points) on 16 vCPUs (AMD EPYC).", "Together these used 96 vCPU-minutes."]}}